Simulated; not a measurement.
{"formula": "NaCaNi", "space_group": "P-3m1", "property": "orbital make-up of the electronic states", "method": {"name": "r²SCAN, with Löwdin's projections of the states", "program": "our DFT code", "known_error": "In our tests on 61 crystals, our DFT code and VASP agreed within 0.05 eV on a centre and 1 point on a share nine times in ten, but another choice of orbitals often changes a share by 10 to 60% of itself, and typically moves a centre by 0.1 eV, or by 0.3 for an early metal's d and 0.7 for a metal's p."}, "notes": ["Our DFT code projects the states on free atoms' orbitals, made orthogonal by Löwdin's method, and our own script averages over energy, so counts and shares are approximate.", "A shell's centre is the mean energy of the middle 80% of its filled states, over all its element's atoms, and its marks are the means around their 10% and 90% points. Its count includes its share of the bonds, so a formally empty shell has one too.", "Energies are from the Fermi level, and states are counted down to −12 eV. A shell may have gaps between its marks, so its centre is a mean and needn't be a level. Weight in a distant band can pull a mark far out, and the centre too.", "Densities of states are of both spins, and are converged to about 5%, except beside narrow peaks and in dips. Those at the Fermi level are averaged over about 0.1 eV, so beside a steep edge they take in its tail.", "The empty d shell of Ca is projected on for the shares, and not for the counts.", "The d shell of Ca is wide enough to take in part of the neighbours' states, so its weight at the Fermi level can be too high."], "caution": "Some of these results are doubtful; see the notes after them.", "structure": {"cell": {"a": 3.944, "c": 13.284}, "sites": [["Na", "2d", "1/3", "2/3", 0.1138], ["Ca", "2c", 0, 0, 0.3602], ["Ni", "2d", "1/3", "2/3", 0.4996]], "relaxed_in": "r²SCAN", "starting_structure": "a calculated one from the Alexandria database"}, "values": {"filled_shells": {"Ni 3d": {"electrons_per_atom": 9.0, "centre_eV": -1.91, "lower_mark_eV": -3.0, "upper_mark_eV": -0.7}}, "states_at_the_fermi_level_per_eV_per_atom": 0.51, "mean_states_per_eV_per_atom_in_ranges_from_the_fermi_level": {"−1.5 to 0 eV": 0.97, "−0.3 to 0 eV": 0.55, "0 to 0.3 eV": 0.68, "0 to 1.5 eV": 0.68}, "shares_at_the_fermi_level_percent": {"Ni 3d": 28, "Ca 3d": 21, "the rest": 52}, "states_at_the_fermi_level_per_eV_per_atom_of_its_element": {"Ca 3d": 0.32, "Ni 3d": 0.43}}, "ground_state": {"method": "r²SCAN", "program": "our DFT code", "energy_above_hull_meV_per_atom": 6, "magnetic_order": "ferromagnetic", "kind_of_order_is_decided_in_this_method": false}, "notes_on_the_results": {"notes": ["Within 1.5 eV of the Fermi level the density of states, per eV and atom and averaged over about 0.1 eV, is highest (1.50) at −0.80 eV. Within 1.5 eV of the Fermi level it is lowest (0.46) at −0.30 eV.", "The rest of the states lies in shells that aren't named, such as most elements' outer s, or in no orbital, as between the atoms. At the Fermi level it is so large that the named shells are a poor description. Most metals' empty p shells aren't projected on, so their neighbours' counts and shares take in part of that weight.", "The remaining notes are on the crystal's structure and ground state.", "The magnetic order is undecided, since the lowest states are too close to rank with confidence. DFT often gives a metal weak moments that the real one lacks, so this one's may not be real."]}, "run_times": {"this_property": ["Our DFT code, r²SCAN single point with density of states, 2 runs (6 atoms, 300 k-points, 1,805-point k-mesh for the density of states, spin-polarised): 13 to 21 s each on 16 vCPUs (AMD EPYC).", "Of these, the runs added for the analysis of the shells (methods run: r²SCAN) used 5.6 vCPU-minutes.", "Of these, the runs added for the analysis of the Fermi level (methods run: r²SCAN) used 3.5 vCPU-minutes.", "A calculation may also rest on runs that weren't added for it."]}}